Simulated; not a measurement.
{"formula": "Pt5Au", "space_group": "C2/m", "property": "orbital make-up of the electronic states", "method": {"name": "r²SCAN, with Löwdin's projections of the states", "program": "our DFT code", "known_error": "In our tests on 61 crystals, our DFT code and VASP agreed within 0.05 eV on a centre and 1 point on a share nine times in ten, but another choice of orbitals often changes a share by 10 to 60% of itself, and typically moves a centre by 0.1 eV, or by 0.3 for an early metal's d and 0.7 for a metal's p."}, "notes": ["Our DFT code projects the states on free atoms' orbitals, made orthogonal by Löwdin's method, and our own script averages over energy, so counts and shares are approximate.", "A shell's centre is the mean energy of the middle 80% of its filled states, over all its element's atoms, and its marks are the means around their 10% and 90% points. Its count includes its share of the bonds, so a formally empty shell has one too.", "Energies are from the Fermi level, and states are counted down to −12 eV. A shell may have gaps between its marks, so its centre is a mean and needn't be a level. Weight in a distant band can pull a mark far out, and the centre too.", "Densities of states are of both spins, and are converged to about 5%, except beside narrow peaks and in dips. Those at the Fermi level are averaged over about 0.1 eV, so beside a steep edge they take in its tail.", "The rest of the states lies in shells that aren't named, such as most elements' outer s, or in no orbital, as between the atoms. Most metals' empty p shells aren't projected on, so their neighbours' counts and shares take in part of that weight.", "These states are calculated without spin–orbit coupling, which would split Au 5d and Pt 5d."], "caution": "The crystal's structure or ground state is in some doubt; see the notes after the results.", "structure": {"cell": {"a": 9.342, "b": 2.785, "c": 7.962, "beta": 115.15}, "sites": [["Pt", "2a", 0, 0, 0], ["Pt", "4i", 0.3308, 0, 0.6704], ["Pt", "4i", 0.3352, 0, 0.1628], ["Au", "2c", 0, 0, 0.5]], "relaxed_in": "r²SCAN", "starting_structure": "a calculated one from the Alexandria database"}, "values": {"filled_shells": {"Pt 5d": {"electrons_per_atom": 9.0, "centre_eV": -3.2, "lower_mark_eV": -6.0, "upper_mark_eV": -0.6}, "Au 5d": {"electrons_per_atom": 9.7, "centre_eV": -4.4, "lower_mark_eV": -6.5, "upper_mark_eV": -1.5}}, "states_at_the_fermi_level_per_eV_per_atom": 1.42, "mean_states_per_eV_per_atom_in_ranges_from_the_fermi_level": {"−1.5 to 0 eV": 1.32, "−0.3 to 0 eV": 1.59, "0 to 0.3 eV": 1.19, "0 to 1.5 eV": 0.49}, "shares_at_the_fermi_level_percent": {"Pt 5d": 92, "Au 5d": 4, "the rest": 4}, "states_at_the_fermi_level_per_eV_per_atom_of_its_element": {"Pt 5d": 1.57, "Au 5d": 0.34}}, "ground_state": {"method": "r²SCAN", "program": "our DFT code", "energy_above_hull_meV_per_atom": 41, "magnetic_order": "none"}, "notes_on_the_results": {"notes": ["Within 1.5 eV of the Fermi level the density of states, per eV and atom and averaged over about 0.1 eV, is highest (1.60) at −0.15 eV. Within 1.5 eV of the Fermi level it is lowest (0.27) at +1.20 eV.", "The remaining notes are on the crystal's structure and ground state.", "Another structure of this formula, one from Alexandria in space group P4/mmm, lies 15 meV per atom below the crystal."]}, "run_times": {"this_property": ["Our DFT code, r²SCAN single point with density of states (6 atoms, 14×14×14 k-mesh, 25×25×25 k-mesh for the density of states): 2.6 min on 16 vCPUs (Intel Xeon)."]}}